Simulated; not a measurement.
{"property": "core-level binding energies and their shifts (XPS)", "surface": "hydroxylated α-Al₂O₃(0001), with 15.3 bridging OH per nm²", "species": "HfCl4 (hafnium tetrachloride), adsorbed whole. Its Hf is bonded to 3 O of the surface. It accepts 5 hydrogen bonds.", "structure_from": "r²SCAN+rVV10 in our DFT code relaxed it, after a search with a learned potential. It's the lowest structure found in which the adsorbate stays whole, and its reactions, which may lead lower, weren't searched for. In that functional it lies at -2.66 eV from the clean slab and the free adsorbate.", "series": ["Core levels after adsorption of compounds of Hf on hydroxylated α-Al₂O₃(0001), with 15.3 bridging OH per nm², changing the ligands", "Core levels after adsorption of the compounds MCl4 on hydroxylated α-Al₂O₃(0001), with 15.3 bridging OH per nm², changing the central atom M", "Core levels after adsorption of HfCl4 on hydroxylated crystalline oxides, changing the oxide", "Core levels after adsorption of HfCl4 on hydroxylated Al₂O₃, changing its form and face", "Core levels after adsorption of HfCl4 on the metals, nitrides and oxides that meet in selective deposition, changing the surface", "Core levels after adsorption of HfCl4 on α-Al₂O₃(0001), changing how the surface is ended"], "slab": "The slab was cut from the bulk crystal, with 4 Al–O₃–Al layers, of which the lowest is held. Each outer Al was replaced by three H. Its back is bare and relaxed. Here its cell has 49 Al, 84 O, 21 H, Hf and 4 Cl in all, on 1.37 nm², which makes 0.73 of the added species per nm².", "definition": "A binding energy is the energy that takes one electron out of that atom's core shell, with the other electrons relaxed and the nuclei held, as in the main line of an X-ray photoelectron spectrum (XPS). It counts from the clean face's vacuum level, with the substrate's own lines held where they are on the clean face, as spectra are aligned in practice. A measured spectrum counts from the sample's Fermi level, and so lies several eV lower, so it's the distances between the lines here, the substrate's included, that compare with one. A shift is this line less the other, so that a positive one is a higher binding energy. Its initial-state part is the change in the depth of the shell's Kohn–Sham level without a hole, and its final-state part is the rest, which is negative where the hole is better screened. Satellites, multiplets and vibrations are left out.", "method": "Plane-wave PAW DFT in VASP 6.6.1, in r²SCAN, HSE06 and PBEsol, all on that one structure, with a cutoff of 450 eV, real-space projectors, Gaussian smearing of 0.05 eV, the Γ point, and the Coulomb kernel cut off across the vacuum. The PAW files are Al_GW, O, H, Hf_sv_GW and Cl_GW. Each energy is the difference of two self-consistent total energies, with and without the hole (ΔSCF). The hole is spherical and has no spin, and the rest of the core is frozen. The runs have no spin. The electron leaves the slab. Our own classical correction turns the thin slab, with a hole in every cell, into a thick solid with one hole. It treats the hole as a charge in a layered dielectric (after Komsa and Pasquarello, Phys. Rev. Lett. 110, 095505, 2013), whose permittivity is the slab's own answer to a field in r²SCAN. With a hole the bands' fillings are held, with few or no empty bands, so VASP's warnings of too few bands and of their order are expected. The energy is minimised until a step gains under 3 meV, or for at most 16 steps (twice, if those still gain over 30), in PBEsol from the ground state's orbitals, and then in each other functional from the last one's. That aims at the state which grows out of the ground state, though where the hole pulls an empty level down, electrons can drift into it. Charges are Bader's, from critic2, and count the hole's own. They're only a rough guide to a shift, since a hole makes its atom's basin swell, and the border between two atoms of one element moves easily. So a species' gain of Bader electrons overstates what the hole draws from the slab, most of all where its atom is bonded to the surface. A bond here is a distance within about 0.4 Å of the sum of two covalent radii.", "scale": "The calculation gives only differences, so each functional is made to match one measured line of each element, which no shift depends on: Hf 4f7/2 at 14.2 eV from the Fermi level in hafnium (as given by the X-Ray Data Booklet), with HSE06 made to match r²SCAN on HfCl4 gas instead; Cl 2p3/2 at 207.39 eV in HCl gas (as given by Beach, 1985); O 1s at 539.9 eV in H2O gas (as given by Ozaki et al., 2016); Al 2p3/2 at 72.7 eV from the Fermi level in aluminium (as given by Preobrajenski et al., 2021), with HSE06 made to match r²SCAN on AlCl3 gas instead. ", "known_errors": "Our lab check was on OH, water and small molecules on oxides, half of them on TiO₂. r²SCAN missed 14 measured shifts between two lines of one element in one sample by 0.30 eV on average, or 11% of their mean size (HSE06 by 0.31 eV and PBEsol by 0.29 eV), and by 1.1 at most, and had the right sign in 14 of the 14 of 0.2 eV or more. It missed 4 distances between lines of unlike elements by 0.34 eV on average, or 0.16% (HSE06 by 0.26 eV and PBEsol by 0.53 eV), and by 0.5 at most. That met our own marks. It had no case like this one, with such a species on this sort of substrate, so these values' errors may be larger. A transition metal's own line in a compound is less sure: r²SCAN missed 6 measured shifts of Ti, Cr, Fe and Co between gases by 0.45 eV on average, or 18% (HSE06 by 0.30 eV). The scale of Hf and Al is set in a metallic crystal, and carries over to other materials less well. On such scales r²SCAN's binding energies of gases were off from measurements by -0.1 to +0.1 eV for Sn, -1.2 to -0.3 eV for Ti, -1.1 to -0.3 eV for Cr, +0.3 to +0.4 eV for Fe and +0.2 to +0.9 eV for Co (at most 0.3%), and no other element was tested. A distance between such a line and another element's has that error too, and shifts between like compounds should be surer. On the molecules by which we chose the PAW files, r²SCAN's shifts differed on average from those of all-electron PySCF, whose whole core relaxes, by 0.04 eV for Hf (2%; 3 molecules; 0.25 eV in the final-state part alone), 0.09 eV for Cl (3%; 7 molecules; 0.03 eV in the final-state part alone), 0.03 eV for O (2%; 8 molecules; 0.05 eV in the final-state part alone) and 0.15 eV for Al (6%; 6 molecules; 0.09 eV in the final-state part alone). In tests on a few insulators and semiconductors, a line moved by 0.03 eV on average and 0.16 at most with the holes twice as far apart, at the same coverage (21 holes, in PBEsol); by 0.03 eV on average and 0.10 at most with a thicker slab (9 holes, in PBEsol); by 0.01 eV on average and 0.08 at most with a finer k-mesh (15 holes, in PBEsol); by 0.03 eV on average and 0.13 at most with a cutoff of 600 eV and exact projectors (9 holes, in r²SCAN). Between our thin slabs of one compound, the distance of the substrate's own lines from each other varies by up to about 0.4 eV (0.7 in SrTiO₃). No shift of a surface species from a free molecule was checked against measurements, and such a one also has the error of the face's vacuum level. The lines are for this coverage, and include the field of the species in the other cells. In three PBEsol tests outside metals, a quarter of the coverage moved a line by 0.14 to 0.37 eV, or 14 to 27% of the species' change to the vacuum level. A line also depends on its structure: bonds 0.02 Å shorter moved one molecule's Hf 4f by 0.22 eV.", "substrate": {"about": "Its own lines are of a hole on one atom near the clean slab's middle, which is only 4 Å under its outermost atoms, moved by their initial-state shifts to the mean of that element's atoms there.", "binding_energy_eV": {"Al 2p3/2": {"r²SCAN": 77.52, "HSE06": 77.42, "PBEsol": 77.28}, "O 1s": {"r²SCAN": 534.24, "HSE06": 534.16, "PBEsol": 534.34}}, "standard_deviation_of_those_atoms'_levels_in_r²SCAN_eV": {"Al": 0.13, "O": 0.04}, "electronic_permittivity_in_the_slab's_middle_in_r²SCAN": 3.1, "change_of_the_vacuum_level_from_the_clean_face's_in_r²SCAN_eV": 2.01}, "lines": [{"line": "Hf 4f7/2", "atom": "Hf1", "which_is": "Hf in HfCl4, bonded to 4 Cl, and to 3 O of the surface", "atoms_like_it_with_itself": 1, "bond_lengths_ang": {"Cl": [2.43, 2.47, 2.47, 2.54], "surface O": [2.2, 2.25, 2.33]}, "height_over_the_clean_face's_outermost_heavy_atom_ang": 1.7, "binding_energy_eV": {"r²SCAN": 21.34, "HSE06": 21.33, "PBEsol": 20.92}, "shifts": [{"from": "free HfCl4's Hf bonded to 4 Cl", "eV": {"r²SCAN": -2.92, "HSE06": -2.94, "PBEsol": -2.97}, "initial-state_part_in_r²SCAN_eV": -1.87, "final-state_part_in_r²SCAN_eV": -1.05}], "in_r²SCAN": {"bader_charge_without_and_with_the_hole_e": [2.53, 2.54], "species'_gain_of_bader_electrons_with_the_hole": 0.32, "correction_for_the_hole's_images_already_included_eV": 2.44}}, {"line": "Cl 2p3/2", "atom": "Cl2", "which_is": "Cl in HfCl4, bonded to Hf", "atoms_like_it_with_itself": 4, "bond_lengths_ang": {"Hf": [2.43]}, "hydrogen_bonds": ["accepted from O, 2.23 Å from the H"], "height_over_the_clean_face's_outermost_heavy_atom_ang": 2.7, "binding_energy_eV": {"r²SCAN": 202.12, "HSE06": 202.09, "PBEsol": 202.2}, "shifts": [{"from": "free HfCl4's Cl bonded to Hf", "eV": {"r²SCAN": -4.01, "HSE06": -4.06, "PBEsol": -3.94}, "initial-state_part_in_r²SCAN_eV": -3.07, "final-state_part_in_r²SCAN_eV": -0.94}], "in_r²SCAN": {"bader_charge_without_and_with_the_hole_e": [-0.66, 0.06], "species'_gain_of_bader_electrons_with_the_hole": 0.16, "range_of_the_like_atoms'_initial-state_shifts_from_this_one_eV": [-0.01, 0.15], "correction_for_the_hole's_images_already_included_eV": 2.51}}, {"line": "O 1s", "atom": "O3", "which_is": "surface O bonded to H and 2 Al, and to Hf of the species", "atoms_like_it_with_itself": 3, "bond_lengths_ang": {"H": [0.99], "Al": [1.9, 2.0], "species Hf": [2.25]}, "hydrogen_bonds": ["donated to O, 2.10 Å from the H", "donated to O, 2.01 Å from the H"], "height_over_the_clean_face's_outermost_heavy_atom_ang": 0.0, "binding_energy_eV": {"r²SCAN": 536.15, "HSE06": 536.1, "PBEsol": 536.12}, "shifts": [{"from": "the substrate's own line", "eV": {"r²SCAN": 1.91, "HSE06": 1.95, "PBEsol": 1.78}, "initial-state_part_in_r²SCAN_eV": 1.53, "final-state_part_in_r²SCAN_eV": 0.38}], "in_r²SCAN": {"bader_charge_without_and_with_the_hole_e": [-1.48, -0.94], "range_of_the_like_atoms'_initial-state_shifts_from_this_one_eV": [-0.12, 0.18], "correction_for_the_hole's_images_already_included_eV": 2.26}}], "agreement_of_the_functionals": {"shifts_whose_sign_they_agree_on": 3, "shifts_whose_sign_they_disagree_on": 0, "their_mean_span": "0.11 eV, or 4% of the shifts' mean size"}, "clean_face's_top_atoms'_binding_energies_in_r²SCAN_eV": ["O bonded to H and 2 Al, 0.0 Å deep: 535.89", "O bonded to 4 Al, 2.2 Å deep: 534.48"], "structure": {"about": "In Å, with z along the outward normal. The atoms with lines are numbered, and the rest of the species and the slab's nearest atoms follow.", "cell_ang": [[12.576, 0.0, 0.0], [-6.288, 10.891, 0.0], [0.0, 0.0, 20.0]], "atoms": ["Hf1 0.00 0.00 0.00", "Cl2 1.59 1.56 0.99", "O3 1.40 -0.31 -1.73", "Cl -1.68 -1.69 0.88", "Cl -1.71 1.54 0.92", "Cl 1.52 -1.69 0.96", "H 2.18 0.30 -1.70", "Al 1.86 -1.90 -2.65", "Al 0.06 0.18 -3.14", "H -2.95 1.24 -0.85", "O -1.02 -0.78 -1.79", "H 2.56 2.33 -0.87", "O -0.19 1.56 -1.72", "H 0.94 -3.09 -0.86", "H -2.08 -3.30 -0.83", "H -3.40 -1.58 -0.82", "O 0.47 -1.43 -3.91", "H 3.42 -2.14 -0.83", "H -0.90 -1.76 -1.80", "O 2.96 -0.93 -3.87", "O 1.24 1.32 -3.91", "H -1.08 1.97 -1.70", "O 0.69 -2.96 -1.78", "O 2.49 2.28 -1.83", "O 3.37 -2.33 -1.77", "O 4.28 0.12 -1.76", "H -1.81 3.99 -0.85", "O -2.99 1.17 -1.81", "O -2.11 -3.46 -1.78", "Al 0.96 2.78 -2.62"]}, "run_times": ["the ground state of a slab in VASP, in PBEsol and then r²SCAN and then HSE06, with its answer to a field (159 atoms): 2,215 s on 16 vCPUs (AMD EPYC).", "a core hole of a slab in VASP, in PBEsol and then r²SCAN and then HSE06, 3 runs (159 atoms): 1,247 to 1,886 s each on 16 vCPUs (AMD EPYC)."]}